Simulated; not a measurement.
{"formula": "BiCdBr", "space_group": "Cm", "property": "band gap", "method": {"name": "HSE06, without phonons or spin–orbit coupling, but for the values that name the coupling", "program": "dft", "known_error": "In our tests on 56 compounds of Tl, Pb or Bi, HSE06 without spin–orbit coupling missed the measured gap by 0.5 eV on average, and was usually too wide."}, "notes": ["HSE06's band edges were sought on its k-mesh, at points where the ground state's bands lie at or near their edges, and where its own levels pointed to a narrower gap. So a place that symmetry doesn't fix is usually taken from those bands, and is only rough.", "The change that spin–orbit coupling makes to the gap is from HSE06 made self-consistent with it.", "The gap with the coupling is the one to compare with measurement.", "In our tests on 16 gaps under 4 eV, HSE06 with the coupling was 0.2 eV narrower than measured on average, and it can be 1 eV narrower in an ionic crystal.", "Coordinates of k are in the reciprocal axes of the conventional cell.", "The remaining notes are on the crystal's structure and ground state.", "The ground state's two gaps alone don't show whether spin–orbit coupling has inverted the bands."], "structure": {"cell": {"a": 13.326, "b": 4.3, "c": 7.707, "beta": 117.48}, "sites": [["Bi", "2a", 0, 0, 0], ["Bi", "2a", 0.3349, 0, 0.7779], ["Cd", "2a", 0.11, 0, 0.7607], ["Cd", "2a", 0.3383, 0, 0.4178], ["Br", "2a", 0.5588, 0, 0.4792], ["Br", "2a", 0.7678, 0, 0.1769]], "relaxed_in": "r²SCAN+rVV10", "starting_structure": "a calculated one from the Alexandria database"}, "values": {"band_gap_eV": 0.93, "gap_type": "indirect", "valence_top_at": "near k = (0.86, 0, −0.28)", "conduction_bottom_at": "near k = (0.54, 0, 0.1)", "least_direct_gap_eV": 1.3, "least_direct_gap_at": "near k = (0.65, 0, −0.05)", "band_gap_with_spin_orbit_eV": 0.4, "least_direct_gap_with_spin_orbit_eV": 0.58}, "ground_state": {"method": "r²SCAN+rVV10", "program": "dft", "energy_above_hull_meV_per_atom": 68, "band_gap_eV": 0.68, "band_gap_with_spin_orbit_eV": 0.26, "magnetic_order": "none"}, "run_times": {"this_property": ["HSE06 single point with band energies, 2 runs (6 atoms): 24 s (48 k-points, bands at 6 k-points) and 60 s (80 k-points, bands at 4 k-points) on 16 vCPUs (Intel Xeon).", "HSE06+SOC single point with band energies, 5 runs (6 atoms, 48 k-points): from 3.2 min (bands at 15 k-points) to 5.2 min (bands at 5 k-points) on 16 vCPUs, summing to 22 min.", "Together these used 6.2 vCPU-hours."]}}